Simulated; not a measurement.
{"formula": "BaAuZn2Ga", "space_group": "I4mm", "property": "Bader charges", "method": {"name": "r²SCAN, with Bader's analysis of the density", "program": "our DFT code", "known_error": "In our tests on over 100 crystals, our DFT code's and VASP's mean charges of an element differed by 0.01 e in the median, and by about 0.3 e at most, in perchlorates, where our DFT code's match a calculation with all the electrons."}, "notes": ["A Bader charge is not an oxidation state: in a salt it's usually smaller, and in an alloy it also counts how the atoms share the space.", "Our own script averages the atoms' charges, and gives any maximum of the density on a bond between two like atoms of a non-metal or metalloid to those atoms.", "Electrons between the atoms, as in an electride, count as an atom's unless the density has a maximum there.", "The values leave out spin–orbit coupling."], "structure": {"cell": {"a": 4.58, "c": 10.596}, "sites": [["Ba", "2a", 0, 0, 0], ["Au", "2a", 0, 0, 0.3758], ["Zn", "4b", 0, 0.5, 0.2442], ["Ga", "2a", 0, 0, 0.6296]], "relaxed_in": "r²SCAN", "starting_structure": "a calculated one from the Open Quantum Materials Database"}, "values": {"mean_charges_e": {"Ba": 1.28, "Au": -1.03, "Zn": 0.05, "Ga": -0.35}, "mean_basin_volumes_Å3": {"Ba": 25.9, "Au": 28.3, "Zn": 17.7, "Ga": 21.6}}, "ground_state": {"method": "r²SCAN", "program": "our DFT code", "energy_above_hull_meV_per_atom": 37, "magnetic_order": "none"}, "run_times": {"this_property": ["Our DFT code, r²SCAN single point with Bader charges (5 atoms, 864 k-points): 23 s on 4 vCPUs (AMD EPYC)."]}}